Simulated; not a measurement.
{"formula": "NbSiTe", "space_group": "P4/nmm", "property": "Bader charges", "method": {"name": "r²SCAN+rVV10, with Bader's analysis of the density", "program": "our DFT code", "known_error": "In our tests on over 100 crystals, our DFT code's and VASP's mean charges of an element differed by 0.01 e in the median, and by about 0.3 e at most, in perchlorates, where our DFT code's match a calculation with all the electrons."}, "notes": ["A Bader charge is not an oxidation state: in a salt it's usually smaller, and in an alloy it also counts how the atoms share the space.", "Our own script averages the atoms' charges, and gives any maximum of the density on a bond between two like atoms of a non-metal or metalloid to those atoms.", "Electrons between the atoms, as in an electride, count as an atom's unless the density has a maximum there.", "The values leave out spin–orbit coupling."], "values": {"mean_charges_e": {"Nb": 1.09, "Si": -0.43, "Te": -0.66}, "mean_basin_volumes_Å3": {"Nb": 14.9, "Si": 15.8, "Te": 32.4}}, "structure": {"origin_choice": 2, "cell": {"a": 3.534, "c": 10.098}, "sites": [["Nb", "2c", 0.25, 0.25, 0.1948], ["Si", "2a", 0.75, 0.25, 0], ["Te", "2c", 0.25, 0.25, 0.6635]], "relaxed_in": "r²SCAN+rVV10", "starting_structure": "a calculated one from the Alexandria database"}, "ground_state": {"method": "r²SCAN+rVV10", "program": "our DFT code", "energy_above_hull_meV_per_atom": 28, "magnetic_order": "none"}, "run_times": {"this_property": ["Our DFT code, r²SCAN+rVV10 single point with Bader charges (6 atoms, 726 k-points): 12 s on 4 vCPUs (AMD EPYC)."]}}